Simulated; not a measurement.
{"formula": "AgCuAl2S4", "space_group": "I-42m", "property": "point defect", "of": {"defect": "interstitial S"}, "method": {"name": "r²SCAN supercell at one k-point, searched from several starting structures in PBEsol, corrected for its size, and set against HSE06's band edges", "program": "VASP 6.6.1, with our DFT code for the band edges and the permittivity, and pydefect 0.10.1 for the correction"}, "notes": ["Charges from +2 to −2 were calculated, in a supercell of 48 atoms whose images lie 10.1 Å apart. There, at one mean-value k-point, away from Γ, VASP relaxed 17 defect structures with PBEsol, and then, with r²SCAN, the best at each charge that the defect held. A relaxation stops, often at its first step in the second functional, once it is predicted to gain under 4 meV more in the first or 8 meV in the second, and that gain is counted. One that runs out of steps may have up to 50 meV left. The size correction (after Kumagai and Oba) uses a static permittivity of 7.4 to 7.9 by axis.", "The remaining notes are on the crystal's structure and ground state.", "r²SCAN puts Cu's and Ag's filled d levels too high, so such a compound's gap is typically 0.6 to 1.1 eV too narrow, and can close."], "caution": "Some of these results are doubtful; see the notes after them.", "values": {"host_band_gap_eV": 2.58, "stable_charges": [1, 0, -1, -2], "transition_levels": [{"charges": "+1/0", "above_valence_band_eV": 0.57, "below_conduction_band_eV": 2.0}, {"charges": "0/-1", "above_valence_band_eV": 1.89, "below_conduction_band_eV": 0.68}, {"charges": "-1/-2", "above_valence_band_eV": 2.03, "below_conduction_band_eV": 0.55}], "formation_energy_with_fermi_level_at_valence_band_top_eV": {"+1": 1.25, "0": 1.82, "-1": 3.71, "-2": 5.74}, "formation_energy_with_fermi_level_in_mid_gap_eV": 1.82, "growth_for_these_energies": {"favours_the_defect": "most", "chemical_potentials_from_elements_at_0_K_eV": {"S": 0.0}, "in_equilibrium_with": ["the phases into which the crystal would decompose, in its place", "elemental S"]}, "opposite_growth": {"chemical_potentials_from_elements_at_0_K_eV": {"S": -1.0}, "in_equilibrium_with": ["the phases into which the crystal would decompose, in its place", "elemental Ag", "solid AgAlS₂ from the Materials Project", "solid CuAlS₂ from the Materials Project", "solid CuAl₅S₈ from the Materials Project"], "adds_to_formation_energy_eV": 1.0}, "unpaired_electrons": {"+1": 1, "0": 0, "-1": 1, "-2": 0}, "capture_of_a_carrier": {"charge_before": -1, "captures": "hole", "zero_phonon_line_eV": 1.89, "relaxation_energy_eV": 0.91, "mean_phonon_energy_meV": null, "huang_rhys_factor": null, "classical_barrier_to_nonradiative_capture_eV": null, "emission_peak_if_radiative_eV": 0.98, "emission_width_at_300_K_eV": 0.52}}, "structure": {"cell": {"a": 5.307, "c": 11.192}, "sites": [["Ag", "2a", 0, 0, 0], ["Cu", "2b", 0, 0, 0.5], ["Al", "4d", 0, 0.5, 0.25], ["S", "8i", 0.2329, 0.2329, 0.3651]], "relaxed_in": "r²SCAN", "starting_structure": "a calculated one from the Alexandria database"}, "ground_state": {"method": "r²SCAN", "program": "our DFT code", "energy_above_hull_meV_per_atom": 39, "magnetic_order": "none"}, "notes_on_the_results": {"notes": ["Aligned by the mean electrostatic potential, HSE06's valence-band top lies 0.71 eV below r²SCAN's, and its conduction-band bottom 0.04 eV above r²SCAN's, whose gap is 1.82 eV with the supercell's settings. Unless it is said below, a deep level stays put while those edges move, so its depth changes by that edge's shift.", "At a charge of −2, it has 2 Al at 2.29 Å, 1 Cu at 2.33 Å and 1 Ag at 2.57 Å, and one Ag atom has moved 0.7 Å away from it. At a charge of −1, with one unpaired electron and 52% of the atoms' spin on one S and one Cu, it has 1 Cu at 2.26 Å, 2 Al at 2.31 Å and 1 Ag at 2.51 Å. At a charge of 0, it has 1 S at 2.06 Å, 1 Al at 2.20 Å and 1 Cu at 2.51 Å, and one S atom has moved 1.2 Å away from it. At a charge of +1, with one unpaired electron and 62% of the atoms' spin on one Cu and two S, it has 1 S at 2.04 Å, 1 Al at 2.25 Å and 1 Cu at 2.35 Å, and one S atom has moved 1.1 Å away from it.", "These energies put the crystal 39 meV per atom above its competing phases of other formulas, so it is taken as level with them, which narrows the chemical potentials' range or fixes them.", "At a charge of −1 the defect can capture a hole from the valence-band top, which frees 1.89 eV. The atoms then rearrange, by 17.1 amu^½ Å in mass-weighted distance, and give 0.91 eV to phonons, so the emission peaks at 0.98 eV. Of that relaxation, 0.07 eV is the correction for the cell's size, mostly for the ions' polarisation beyond it. The motion and its forces are only those within the cell. An atom moves by 1.5 Å or more, so that distance is too long if a like site lies nearer. By the forces that set off that motion, the phonons' mean energy is 12 meV, and so the Huang–Rhys factor is 78. That makes the band 0.24 eV wide at half its height in the cold, and 0.52 eV at 300 K. The two states' parabolas cross 0.26 eV up, which is the classical barrier to capture without light. Any error in HSE06's gap passes into these energies. One pair of parabolas doesn't describe so long a move, so the phonons' energy, the Huang–Rhys factor and the barrier can't be trusted. In our tests in GaN, this method's emission peaks were 0.15 to 0.9 eV too low.", "With the Fermi level at the valence-band top, the formation energy is 2.67 eV at a charge of +2. By these runs that charge is never stable, and in a larger cell the defect may not keep it.", "The level (+1/0) lies inside r²SCAN's own valence band, and would leave the gap if it moved with that edge to HSE06's. The charge −1 is stable by only 0.07 eV, which is within this method's error, so it may not be stable at all. Each charge's spin was chosen at a k-point that splits degenerate levels, and in PBEsol unless another came close there, so a higher one may be the true one. Only its likeliest places were calculated, so a lower one may have been missed. Only the nearest neighbours are listed, so longer bonds may be left out. HSE06 often makes so wide a gap too narrow, by a few tenths of an eV or, in the widest, by over 2 eV, so levels may lie further from one edge or both than is given, and one just inside the true gap may be missed. The edges' error also passes into the formation energies of charged states, and of those with a shallow or localised carrier."], "on_the_method": {"known_error": "This sort of defect wasn't checked systematically, but donors' levels deeper than 0.1 eV were 0.4 eV from measured ones on average, and anion vacancies' 0.6 eV; formation energies were 0.5 eV off for Schottky and Frenkel pairs, nearly all in halides, and a like calculation of neutral oxygen vacancies was 0.8 eV off."}}, "run_times": {"this_property": ["Our DFT code, r²SCAN single point (8 atoms, 75 k-points): 5 s on 4 vCPUs (Intel Xeon 6975P-C).", "Our DFT code, HSE06 single point with band energies (8 atoms, 75 k-points, bands at 2 k-points): 33 s on 16 vCPUs (AMD EPYC).", "Our DFT code, r²SCAN single point with band energies (8 atoms, 147 k-points, bands at 4 k-points): 4 s on 4 vCPUs (Intel Xeon 6975P-C).", "Our DFT code, r²SCAN DFPT Γ-point phonons, permittivity and Born charges with their ground state (8 atoms, 5×5×5 k-mesh, further k-points of its own for the field's response): 32 s on 16 vCPUs (AMD EPYC).", "pydefect, finite-size charge corrections, 22 runs: 2 to 3 s each on 4 vCPUs (AMD EPYC), summing to 57 s.", "Its runs, timed or not, include those on the perfect crystal, and any on an element, but not those behind its hull of competing phases."]}}